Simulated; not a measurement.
{"formula": "ZnNiAl4O8", "space_group": "R3m", "property": "a calculation that gave no result", "of": {"calculation": "piezoelectricity"}, "method": {"name": "piezoelectricity, for the crystal as relaxed in r²SCAN+U (U = 2.4 eV on Ni)", "program": "dft"}, "notes": ["Perturbation theory here doesn't take r²SCAN+U with spin. So this calculation moves atoms for the vibrations and the Born charges, and takes the electronic permittivity from HSE06, or failing that from PBEsol. It also repeats the whole in PBEsol, for comparison.", "The remaining notes are on the crystal's structure and ground state.", "In our tests on oxides of divalent Mn or Ni, the gap in r²SCAN with a U was mostly too narrow, by up to 1.8 eV.", "r²SCAN+U can choose the wrong magnetic order, or give one to a crystal that really has none.", "With a U, an order of the d orbitals can distort a crystal far more than it really does."], "structure": {"cell": {"a": 5.697, "c": 14.111}, "sites": [["Zn", "3a", 0, 0, 0], ["Ni", "3a", 0, 0, 0.2532], ["Al", "3a", 0, 0, 0.625], ["Al", "9b", 0.1669, 0.8331, 0.4589], ["O", "3a", 0, 0, 0.3919], ["O", "3a", 0, 0, 0.861], ["O", "9b", 0.1477, 0.8523, 0.713], ["O", "9b", 0.1845, 0.8155, 0.2033]], "relaxed_in": "r²SCAN+U (U = 2.4 eV on Ni)", "starting_structure": "a calculated one, made by putting other elements into a structure from the Materials Project or the Crystallography Open Database and relaxing it with the learned potential PET-OMat"}, "ground_state": {"method": "r²SCAN+U", "program": "dft", "energy_above_hull_meV_per_atom": 31, "magnetic_order": "antiferromagnetic"}, "notes_on_the_results": {"notes": ["Under a small strain the magnetic atoms' orbitals changed their filling, so the response couldn't be followed.", "The remaining notes are on the crystal's structure and ground state.", "The crystal's structure is within 0.1 Å of space group F-43m.", "The crystal's relaxation began in space group F-43m with 14 atoms in the primitive cell, and didn't keep that symmetry."]}, "run_times": {"this_calculation": ["r²SCAN+U finite-difference Γ-point phonons with their ground state (28 atoms, 32 k-points, spin-polarised): 10 min on 16 vCPUs (AMD EPYC).", "r²SCAN+U single point with Berry-phase polarisation, 57 runs (28 atoms, spin-polarised): from 15 s to 5.3 min (both of those: 48 k-points) on 4 vCPUs, summing to 68 min.", "HSE06 single point (28 atoms, 15 k-points, spin-polarised): 12 min on 16 vCPUs (AMD EPYC).", "HSE06 DFPT permittivity and Born charges with their ground state (28 atoms, 15 k-points, spin-polarised): 14 min on 32 vCPUs (AMD EPYC).", "Together these used 18 vCPU-hours."]}}